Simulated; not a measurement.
{"formula": "ThCuSi", "space_group": "P-6m2", "property": "relaxed structure and formation energy", "method": {"name": "r²SCAN", "program": "our DFT code", "known_error": "On alloys and other crystals with few anions or none in our tests, it missed measured formation enthalpies by 0.05 eV per atom and volumes by 1.5% on average. Its competing phases and elements may have used any of our builds. Put on one zero, their energies agreed within 0.13 meV per atom in nine of ten, but about one magnetic run in fifty ended in another state."}, "notes": ["A learned potential took the relaxation's first steps, and DFT finished it. No distortion of lower symmetry was looked for, except any that an order of spins or orbitals brings, so the crystal may be unstable against one.", "The values with spin–orbit coupling rest on a further run, with no atom moved and the spins started along c. All the others leave it out. In our tests on ThN and ThTe, the coupling raised the formation energy by 0.01 eV per atom in our DFT code, but by 0.06 and 0.03 in VASP.", "The hull is built from a list of measured and predicted phases of these elements, in the same method. Most of those were relaxed by a learned potential and then loosely by DFT, which in a few left the potential's cell as it was.", "In our tests the cohesive energies of 22 transition metals missed by 0.4 eV per atom on average, and a compound carries its elements' errors in proportion.", "In our tests the cohesive energies of Th to Cm missed by up to 1 eV per atom.", "The states at the Fermi level are averaged over about 0.1 eV.", "The formation energy is relative to fcc Th, fcc Cu and diamond Si.", "Thorium has no stable isotope, so this crystal is radioactive."], "caution": "Some of these results are doubtful; see the notes after them.", "values": {"formation_energy_eV_per_atom": -0.678, "energy_above_hull_meV_per_atom": 0, "cohesive_energy_eV_per_atom": 5.51, "band_gap_eV": 0.0, "states_at_fermi_level_per_eV_per_atom": 0.6, "unenhanced_sommerfeld_coefficient_mJ_per_K2_per_mol_of_atoms": 1.42, "density_g_per_cm3": 8.87, "volume_Å3_per_atom": 20.19, "magnetic_order": "ferromagnetic", "kind_of_order_is_decided_in_this_method": true, "net_moment_μB_per_formula_unit": 0.58, "formation_energy_with_spin_orbit_eV_per_atom": -0.687, "band_gap_with_spin_orbit_eV": 0.0, "states_at_fermi_level_with_spin_orbit_per_eV_per_atom": 0.65, "dimensions_of_bonding": 3, "is_polar": false, "nearest_neighbours_Å": {"Cu–Si": 2.37, "Th–Cu": 3.15}, "neighbours": {"Th": "6 Cu at 3.15 Å and 6 Si at 3.15 Å", "Cu": "3 Si at 2.37 Å and 6 Th at 3.15 Å", "Si": "3 Cu at 2.37 Å and 6 Th at 3.15 Å"}, "lowest_mixture_of_other_formulas": [{"formula": "Th3Cu4Si4", "space_group": "Immm", "share_of_atoms": 0.733, "formation_energy_eV_per_atom": -0.67, "structure_is_from": "Alexandria"}, {"formula": "Th3Si2", "space_group": "P4/mbm", "share_of_atoms": 0.167, "formation_energy_eV_per_atom": -0.683, "structure_is_from": "the Materials Project"}, {"formula": "ThCu2", "space_group": "P6/mmm", "share_of_atoms": 0.1, "formation_energy_eV_per_atom": -0.185, "structure_is_from": "the Materials Project"}], "energy_above_that_mixture_meV_per_atom": -55}, "structure": {"cell": {"a": 4.104, "c": 4.153}, "sites": [["Th", "1a", 0, 0, 0], ["Cu", "1d", "1/3", "2/3", 0.5], ["Si", "1f", "2/3", "1/3", 0.5]], "relaxed_in": "r²SCAN", "before_relaxation": {"source": "a calculated one from the Alexandria database", "space_group": "P-6m2", "cell": {"a": 4.119, "c": 4.138}, "sites": [["Th", "1a", 0, 0, 0], ["Cu", "1d", "1/3", "2/3", 0.5], ["Si", "1f", "2/3", "1/3", 0.5]]}}, "notes_on_the_results": {"notes": ["Another structure of this formula, one built by analogy with a form of CeCuSi, in space group P6_3/mmc, lies 3 meV per atom below the crystal, which counts as a tie, and has nearly the same volume.", "The relaxed crystal is itself among the listed phases, one built by analogy with a form of ThAuSi.", "DFT often gives a metal weak moments that the real one lacks, so this one's may not be real."]}, "run_times": {"relaxation_and_ground_state": ["The learned potential PET-MAD, first guess at the structure, which DFT may not use (3 atoms): 12 s on 4 vCPUs (Intel Xeon).", "Our DFT code, r²SCAN single point, 10 runs: from 8 s (3 atoms, 6×6×6 k-mesh, spin-polarised) to 89 s (6 atoms, 500 k-points, spin-polarised, light settings) on 4 vCPUs (Intel Xeon), summing to 4.5 min.", "Our DFT code, r²SCAN single point (12 atoms, 360 k-points, spin-polarised, light settings): 58 s on 16 vCPUs (Intel Xeon).", "Our DFT code, r²SCAN relaxation (3 atoms, 9×9×9 k-mesh, spin-polarised, 4 steps): 21 s on 4 vCPUs (Intel Xeon).", "Our DFT code, r²SCAN relaxation, 2 runs (3 atoms, 16×16×16 k-mesh): 13 s (5 steps) and 19 s (spin-polarised, 4 steps) on 16 vCPUs (Intel Xeon).", "Our DFT code, r²SCAN single point with band energies (3 atoms, 16×16×16 k-mesh, bands at 278 k-points, spin-polarised): 40 s on 4 vCPUs (Intel Xeon).", "Our DFT code, r²SCAN single point with density of states (3 atoms, 14×14×14 k-mesh, spin-polarised): 35 s on 4 vCPUs (Intel Xeon).", "Our DFT code, r²SCAN+SOC single point with density of states (3 atoms, 14×14×14 k-mesh): 19 s on 16 vCPUs (Intel Xeon).", "Together these used 54 vCPU-minutes."]}}